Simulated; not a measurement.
{"formula": "NaFeO2", "space_group": "Pna2_1", "property": "magnetocrystalline anisotropy and orbital moments", "method": {"name": "r²SCAN with spin–orbit coupling, in the projected form, by second variation, without the spins' canting", "program": "dft", "known_error": "On insulators with first-row d³ or high-spin d⁵ ions in our tests, it missed the measured anisotropy by up to 0.35 meV per magnetic atom. On eight of those in the DFT code, second variation missed by up to 0.13 meV, which was half of that crystal's measured value, and gave the wrong sign for one with a tiny anisotropy. r²SCAN has no unique form for spins that can tilt. On 60 random magnets with small cells, in the DFT code but with older PAW data and coarser k-meshes, the spin–orbit part in its multicollinear form, which we trust less, differed from the projected form's by a median of 21%, and had the other sign for 6."}, "notes": ["Spin–orbit coupling is added to the collinear state by second variation. In r²SCAN the spin moments within atomic spheres are Fe ±3.55 μB. This calculation leaves out the U, so its moments and gap differ from the ground state's. Without spin–orbit coupling, and on a rough k-mesh, the gap is about 2.7 eV.", "The anisotropy is for 0 K, and includes the dipolar energy. We haven't tested the orbital moments against measurements.", "The remaining notes are on the crystal's structure and ground state.", "In our tests on oxides, the gap in r²SCAN with a U missed measured ones by 0.5 eV on average, and was about as often too wide as too narrow.", "r²SCAN+U can choose the wrong magnetic order, or give one to a crystal that really has none."], "caution": "Some of these results are doubtful; see the notes after them.", "values": {"anisotropy_constant_MJ_per_m3": 0.03, "anisotropy_energy_meV_per_magnetic_atom": 0.01, "easy_axis": "c", "hard_axis": "a", "direction_is_clear_of_the_known_error": false, "orbital_moments_μB": {"spins along c": {"Fe": 0.016}, "spins along b": {"Fe": 0.016}}}, "structure": {"cell": {"a": 5.693, "b": 7.106, "c": 5.373}, "sites": [["Na", "4a", 0.0765, 0.1223, 0], ["Fe", "4a", 0.0691, 0.6268, 0.0135], ["O", "4a", 0.0452, 0.5897, 0.3575], ["O", "4a", 0.1129, 0.1611, 0.4316]], "relaxed_in": "r²SCAN+U (U = 2.5 eV on Fe)", "starting_structure": "a measured one from the Crystallography Open Database"}, "ground_state": {"method": "r²SCAN+U", "program": "dft", "energy_above_hull_meV_per_atom": 0, "magnetic_order": "antiferromagnetic"}, "notes_on_the_results": {"notes": ["In the calculated order, spins are opposed in all of the Fe–Fe pairs at 3.34 Å. The real crystal's pattern can be another.", "The easiest direction comes out as c. Spins along b cost 0.0102 meV per magnetic atom more, and along a, the hardest, 0.0276. The barrier between the first two is K = 0.0300 MJ/m³, to within about 0.0003 from the k-points and their smearing. K is less than semilocal functionals usually miss by in an insulator, so which direction is easier isn't settled.", "In meV per magnetic atom, the energy along b less that along c is made of +0.0131 from spin–orbit coupling in second variation and −0.0029 from the dipolar fields between the atoms (without a sample's shape). Half the change in each element's spin–orbit energy is Na −0.0002, Fe +0.0131, O +0.0002. That splits what two elements cause together equally between them, and would add up to the first part if second order were exact.", "Orbital moments are means over a site's atoms, projected on orthogonalised (Löwdin) atomic orbitals, in second variation, and positive where parallel to the atom's spin.", "The dipolar part is summed over the spin density of the run without spin–orbit coupling. It leaves out each atom's field on itself, taking an atom to be all the points that lie nearest to it. With touching spheres as the atoms, it would be −0.0010 meV per magnetic atom, in place of −0.0029.", "In its projected form, r²SCAN sees the spin density only along the direction that is being tested, so a tilt of the spins away from that direction has no exchange field. Symmetry lets the spins cant when they lie along some of these directions. The projected form leaves out the energy of that canting, which can exceed the whole anisotropy, and reverse its sign. Second variation in the multicollinear form, which includes canting but can also give an ion a false anisotropy, above all one of spin ½, would make the whole energy along b less that along c +0.0146 meV per magnetic atom, in place of +0.0102.", "The finest k-mesh has 432 points, with a smearing of 0.05 eV. The directions are compared by their free energies at that smearing. The PAW data and the cutoff, of 594 eV, are the defaults of the DFT code."]}, "run_times": {"this_property": ["r²SCAN single point (16 atoms, 54 k-points, spin-polarised): 28 s on 4 vCPUs (Intel Xeon).", "NumPy and SciPy, dipolar sum over the spin density: 9 s on 4 vCPUs (Intel Xeon).", "r²SCAN single point with force-theorem magnetic anisotropy, continued from the converged state, 2 runs (16 atoms, 54 k-points, 432-point k-mesh for the non-self-consistent bands, spin-polarised): 4.8 to 5.3 min each on 4 vCPUs (Intel Xeon).", "Together these used 43 vCPU-minutes."]}}